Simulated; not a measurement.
{"material": "amorphous Ge₂₇Ga₁₄Si₁₃Te₄₆", "nominal_atomic_percent": {"Ga": 14.0, "Ge": 27.0, "Si": 13.0, "Te": 46.0}, "how_its_cells_were_made": "A learned potential (a NEP) cooled 6 melts of about 100 atoms (starting temperature 1200 K) at 0.7 K/ps, under 0.3 GPa, and another, PET-MAD, annealed them. VASP, in r²SCAN+rVV10 without spin, then relaxed each glass's atoms and volume at 0 K. The melts were cooled under a load, which was chosen to bring six trial glasses near their measured densities. So fast a quench leaves more disorder than a real glass has, and the composition may really crystallise or unmix.", "cell": "Number 5 of 6. One cell's values scatter about the glass's.", "atoms_in_the_cell": {"Ga": 14, "Ge": 27, "Si": 13, "Te": 46}, "structure": {"method": "A learned potential's quench, last relaxed in r²SCAN+rVV10 by our DFT code.", "cubic_cell_side_angstrom": 14.549, "positions_angstrom": {"Ga": [[5.98, 9.31, 1.31], [12.09, 1.46, 11.89], [6.45, 9.76, 4.77], [13.37, 6.01, 6.02], [5.59, 12.87, 1.97], [1.4, 5.35, 3.75], [3.87, 13.04, 4.96], [6.66, 5.44, 7.61], [6.92, 1.46, 2.35], [7.7, 12.73, 6.59], [0.31, 12.13, 0.15], [9.0, 8.34, 1.97], [13.86, 4.32, 13.24], [14.3, 1.06, 14.34]], "Ge": [[11.51, 9.83, 8.93], [10.36, 1.09, 8.54], [5.15, 8.86, 6.7], [14.37, 11.55, 4.1], [3.14, 5.63, 0.53], [2.65, 9.2, 6.64], [6.19, 2.31, 0.11], [3.31, 5.86, 9.64], [7.23, 5.57, 11.49], [1.39, 12.94, 5.45], [5.74, 6.37, 9.7], [2.74, 6.72, 7.35], [9.14, 3.16, 9.27], [12.8, 1.33, 5.72], [0.94, 6.25, 13.28], [0.5, 8.78, 9.98], [12.38, 5.96, 8.32], [14.38, 8.46, 13.61], [12.3, 11.5, 5.64], [0.68, 9.39, 3.07], [11.02, 2.59, 0.5], [9.33, 9.45, 7.8], [9.21, 0.17, 6.43], [5.37, 2.23, 10.83], [1.01, 12.23, 7.91], [13.07, 8.23, 2.66], [3.5, 14.35, 13.11]], "Si": [[10.02, 5.44, 8.78], [10.14, 10.31, 5.57], [3.4, 13.49, 10.77], [8.92, 2.36, 5.46], [13.92, 9.94, 11.77], [13.2, 8.24, 8.58], [7.59, 3.19, 11.16], [7.88, 12.4, 2.61], [1.22, 6.58, 10.85], [6.9, 6.38, 13.75], [2.11, 10.2, 8.82], [8.25, 11.39, 4.68], [4.44, 2.04, 13.04]], "Te": [[14.21, 4.8, 9.76], [0.67, 0.9, 4.82], [13.07, 12.42, 2.04], [7.64, 3.57, 3.66], [5.92, 4.8, 0.93], [4.87, 6.2, 5.85], [1.57, 9.86, 0.58], [3.68, 10.98, 10.69], [5.33, 8.35, 13.52], [11.86, 0.05, 14.18], [9.02, 14.54, 2.02], [4.45, 10.71, 3.06], [11.24, 13.92, 4.89], [1.85, 14.23, 0.66], [12.12, 8.54, 0.32], [11.29, 3.9, 12.58], [9.29, 6.77, 14.45], [5.52, 12.87, 13.91], [8.67, 11.87, 8.84], [8.33, 10.65, 0.78], [11.4, 9.92, 11.52], [6.8, 7.58, 3.18], [0.17, 2.01, 11.93], [10.75, 8.28, 4.01], [11.22, 3.31, 4.91], [8.3, 1.8, 13.15], [10.59, 14.25, 10.68], [13.67, 3.12, 1.2], [1.19, 4.75, 6.34], [3.62, 3.27, 9.12], [13.88, 8.64, 6.19], [14.51, 12.35, 12.14], [8.96, 6.25, 6.62], [12.83, 12.18, 8.14], [6.38, 8.82, 9.05], [4.59, 0.4, 3.24], [2.56, 7.67, 3.54], [12.9, 1.65, 8.26], [1.72, 14.42, 9.13], [2.58, 3.63, 2.32], [3.11, 4.12, 12.85], [7.25, 2.82, 7.45], [5.12, 12.41, 7.08], [9.43, 6.85, 10.8], [5.74, 14.29, 10.14], [13.3, 5.72, 3.31]]}}, "density": {"method": "The volume that VASP's r²SCAN+rVV10 gave after the learned potential's quench.", "known_error": "It was about 4% under the measured density in 32 chalcogenide glasses and films.", "g_per_cm3": 4.95}, "thermal_conductivity": {"method": "Calculated by the harmonic theory of Allen and Feldman, in r²SCAN+rVV10 without spin, by our plane-wave PAW DFT code. That relaxed the cell's atoms again at its volume, to 0.003 eV/Å, and found its force constants by perturbation theory, at 420 eV and Γ. They were interpolated to 4×4×4 wavevectors, with the long-ranged forces of the Born charges. A mode's diffusivity sums its couplings to the others by the heat flux, and we gave that sum's delta function a Gaussian's standard deviation of 0.41 meV, which is four spacings of the lower half of the modes. The modes have Bose–Einstein statistics, and the structure is frozen at every temperature. Anharmonicity, the long free paths of sound waves, any electrons' heat and a film's interfaces are left out.", "known_error": "It usually reads low, and it failed its check on changes. For about 35 chalcogenide glasses and films at room temperature, it gave a median of about 0.75 of the measured value, and 0.6 to 1.15 for eight in ten. Most bulk selenides read about 0.7, as did Ge₂Sb₂Te₅, the best-measured film, while one laboratory's films and two Te-rich glasses mostly read high. It followed the changes among bulk Ge–Ga–Se glasses, but among like tellurides it did worse than assuming none. Other temperatures are unchecked, and many such glasses soften or crystallise below 600 K.", "at_300_k_w_per_m_k": 0.155, "along_x_y_and_z_at_300_k_w_per_m_k": [0.162, 0.144, 0.159], "by_temperature_w_per_m_k": {"100 K": 0.14, "150 K": 0.149, "200 K": 0.152, "250 K": 0.154, "300 K": 0.155, "400 K": 0.156, "500 K": 0.156, "600 K": 0.157}}, "dielectric_response": {"method": "Perturbation theory in r²SCAN+rVV10 by our DFT code, on one shifted k-point, with the ions' part from the harmonic modes at Γ. One soft mode can dominate that part in a cell.", "known_error": "These weren't checked against measurements, and defect levels in a quenched cell's gap can inflate them. In 99 chalcogenide cells the electronic constant was a median 6% above that of a method in VASP, and the static one 9%. In this cell, the program warned that the k-points may be too few for this response.", "electronic_dielectric_constant": 17.1, "static_dielectric_constant": 24.1, "mean_born_charges_e": {"Ga": 2.24, "Ge": 1.04, "Si": 1.06, "Te": -1.59}}, "run_times": ["r²SCAN+rVV10 relaxation, perturbation theory with a field and Allen–Feldman sums in our DFT code (100 atoms): 4,511 s on 16 vCPUs (AMD EPYC)."]}